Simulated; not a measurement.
{"conductor": "Mo (bcc)", "boundary": "Σ19 (116)[1-10] symmetric tilt boundary", "disorientation_deg": 26.5, "guest": "O", "series": ["The resistance that guests add to the Σ19 (116)[1-10] symmetric tilt boundary of Mo (bcc)", "The resistance that O adds to conductors' grain boundaries"], "method": "Landauer transmission at zero bias between two semi-infinite perfect crystals, from plane-wave PAW DFT in our DFT code, in r²SCAN, PBEsol and LAK (the meta-GGA of Lebeda, Aschebrock and Kümmel), all on one structure. The junction's potential comes from a slab of 98 atoms, with about 15 Å or more of each crystal, k-points that span 38 Å or more, a Gaussian smearing of 0.1 eV and no search for lower electronic states. Each crystal's potential comes from a bulk run of its own. The plane waves fade out smoothly around 540 eV in r²SCAN, 510 eV in PBEsol and 570 eV in LAK. The conductance per area, G, is averaged over the electrons' energies at 300 K, with the atoms at rest, and is summed over 754 inequivalent k-points in r²SCAN, which the program refined. With G₁ and G₂ the perfect crystals' ballistic conductances, the specific resistance is 1/G − (1/G₁ + 1/G₂)/2, a formula that takes the arriving electrons' directions to be randomised. 1 fΩ m² is 10⁻¹⁵ Ω m². Those sizes and methods are of the cell with 3.27 guests per nm². The clean boundary has the same cutoffs, in its own repeat.", "structure_found_by": "The clean boundary is flat, ordered and at 0 K. 2,052 trials on interatomic potentials, ranked by the learned potential PET-MAD, proposed its forms. r²SCAN relaxed the best in a periodic bicrystal, whose boundaries are about 14 Å apart, and this is the lowest that ended soundly, or the simplest that ties with it. It was then set between two perfect crystals at r²SCAN's lattice, which were held at the offset of that bicrystal's grains, and r²SCAN relaxed the 20 Å between them again, in a slab with about 7 Å or more of each. At 1.63 guests per nm², a learned potential proposed the guest's sites, r²SCAN relaxed 18 of them, and the lowest sound one was taken. Each denser cell starts from that site in a smaller repeat, with no new search, so it needn't be the lowest form at its coverage, and whether it would form wasn't calculated. Every cell was relaxed as a bicrystal with guests at one of its two boundaries, whose grains could part and slide, and then between perfect crystals as the clean one was. The guests are an ordered array, and not a random one. The dilute guest had no moment over 0.1 μB, so no cell has spin.", "tests": "On 15 ordered grain boundaries in 11 conductors, 25 Å of each crystal in the slab changed the resistance by at most 0.5%. Relaxing a region about 10 Å thicker around each of those boundaries changed its resistance by at most 2%. As a second code, SIESTA with TBtrans repeated 200 of our smaller ordered boundaries in PBEsol, on the same structures and by the same formula. Of those, 95 had a guest, and 183 were drawn at random. It gave no result on 2 more. Our DFT code's whole resistance differed from SIESTA's by a median 1.3%, and by at most 20%. In seven null tests, in which the guest was the host's own atom in a shaken supercell, the resistance came within 1.5% of the clean boundary's, and our margin for a real change is twice that. Without the refined run, what the guests add in the main method moved by a median 0.2% of the clean boundary's resistance, and by at most 3%, in 51 cells of 19 cases. A null test at copper's coherent twin was then 3.6% off, so without that run the margin is 7% at a boundary that reflects under a tenth.", "lab_check": "We found no usable measurement of what a known amount of an impurity adds to a boundary's resistance. On elemental metals' clean boundaries this method missed its lab check, as in earlier studies, since real polycrystals resisted up to several times as much.", "the_dilute_site": {"about": "In r²SCAN, PBEsol and RPBE, on r²SCAN's structures, scaled to each method's lattice, at a fixed length and at 0 K. A negative energy favours the boundary over the guest's lowest site in the bulk. In 20 tests, twice the area moved such an energy by about 0.04 eV on average (3 to 6% of the mean size), and by 0.2 eV at most. The lab check above isn't of these energies.", "sort": "an added atom", "distance_from_the_boundary's_plane_A": 0.24, "segregation_energy_eV": {"r²SCAN": -2.74, "PBEsol": -2.64, "RPBE": -2.53}}, "by_coverage": [{"guests_per_nm2": 1.63, "guests'_spacing_along_their_rows_and_between_those_A": [8.2, 7.5], "doubts": ["Some of these results are doubtful; see the notes after them."], "results": {"r²SCAN": {"specific_resistance_fOhm_m2": 0.936, "conductance_per_fOhm_m2": 0.5729, "perfect_crystal's_ballistic_conductance_per_fOhm_m2": 1.23, "percent_of_channels_reflected": 53.6, "program's_estimate_of_the_k_sum's_error_in_the_conductance_percent": 0.8}, "PBEsol": {"specific_resistance_fOhm_m2": 0.911, "conductance_per_fOhm_m2": 0.5888, "perfect_crystal's_ballistic_conductance_per_fOhm_m2": 1.27, "percent_of_channels_reflected": 53.7, "program's_estimate_of_the_k_sum's_error_in_the_conductance_percent": 0.9}, "LAK": {"specific_resistance_fOhm_m2": 0.968, "conductance_per_fOhm_m2": 0.5529, "perfect_crystal's_ballistic_conductance_per_fOhm_m2": 1.19, "percent_of_channels_reflected": 53.5, "program's_estimate_of_the_k_sum's_error_in_the_conductance_percent": 0.8}}, "clean_boundary's_specific_resistance_fOhm_m2": {"r²SCAN": 0.851, "PBEsol": 0.82, "LAK": 0.897}, "added_resistance_fOhm_m2": {"r²SCAN": 0.085, "PBEsol": 0.091, "LAK": 0.071}, "added_as_percent_of_the_clean": {"r²SCAN": 10, "PBEsol": 11, "LAK": 8}, "agreement": "All 3 methods with a value have it raise the resistance, by 8% to 11%.", "in_r²SCAN": {"guest's_neighbours_within_1.25_times_its_shortest_bonds_A": {"Mo": [2.01, 2.01, 2.04, 2.05]}, "widening_over_the_clean_boundary_A": 0.14, "grains'_slide_from_the_start_A": 0.21, "largest_change_in_a_distance_under_3.5_A_from_the_start_A": 0.1, "guest's_Bader_charge_e": -1.22}, "notes_on_the_results": {"doubts": ["In r²SCAN and PBEsol and LAK this cell or the clean one lacks the second, refined self-consistent run, so their difference is less sure."]}}, {"guests_per_nm2": 3.27, "guests'_spacing_along_their_rows_and_between_those_A": [4.5, 6.9], "doubts": ["Some of these results are doubtful; see the notes after them."], "results": {"r²SCAN": {"specific_resistance_fOhm_m2": 1.03, "conductance_per_fOhm_m2": 0.5441, "perfect_crystal's_ballistic_conductance_per_fOhm_m2": 1.24, "percent_of_channels_reflected": 56.1, "program's_estimate_of_the_k_sum's_error_in_the_conductance_percent": 0.8}, "PBEsol": {"specific_resistance_fOhm_m2": 1.01, "conductance_per_fOhm_m2": 0.5582, "perfect_crystal's_ballistic_conductance_per_fOhm_m2": 1.27, "percent_of_channels_reflected": 56.2, "program's_estimate_of_the_k_sum's_error_in_the_conductance_percent": 0.8}, "LAK": {"specific_resistance_fOhm_m2": 1.07, "conductance_per_fOhm_m2": 0.5258, "perfect_crystal's_ballistic_conductance_per_fOhm_m2": 1.2, "percent_of_channels_reflected": 56.0, "program's_estimate_of_the_k_sum's_error_in_the_conductance_percent": 0.8}}, "clean_boundary's_specific_resistance_fOhm_m2": {"r²SCAN": 0.851, "PBEsol": 0.82, "LAK": 0.897}, "added_resistance_fOhm_m2": {"r²SCAN": 0.181, "PBEsol": 0.187, "LAK": 0.169}, "added_as_percent_of_the_clean": {"r²SCAN": 21, "PBEsol": 23, "LAK": 19}, "agreement": "All 3 methods with a value have it raise the resistance, by 19% to 23%.", "in_r²SCAN": {"guest's_neighbours_within_1.25_times_its_shortest_bonds_A": {"Mo": [2.02, 2.02, 2.06, 2.06]}, "widening_over_the_clean_boundary_A": 0.24, "grains'_slide_from_the_start_A": 0.26, "largest_change_in_a_distance_under_3.5_A_from_the_start_A": 0.16, "guest's_Bader_charge_e": -1.22}, "notes_on_the_results": {"doubts": ["In r²SCAN and PBEsol and LAK this cell or the clean one lacks the second, refined self-consistent run, so their difference is less sure."]}}], "the_boundary": {"about": "In r²SCAN, for the clean boundary in the periodic bicrystal. A bond joins atoms within 3.8 Å. An atom is disturbed if its neighbours lie, as a root mean square, over a tenth of the shortest bond from their places in either grain.", "lattice_constants_A": [3.151, 3.151, 3.151], "energy_J_m2": 2.155, "excess_volume_A3_per_A2": 0.3, "repeat's_area_A2": 30.6, "the_boundary's_plane_is": "no mirror or glide plane", "disturbed_atoms_per_nm2": 32.7, "net_bonds_missing_per_nm2": 13.1, "shortest_distances_A": {"bicrystal": {"Mo–Mo": 2.55}, "bulk": {"Mo–Mo": 2.73}}}, "structure_at_3.27_guests_per_nm2": {"guest's_place_among_the_atoms_between_counted_from_0": 19, "repeat_in_the_plane_A": [[4.4559, 0.0, 0.0], [0.0, 6.867, 0.0]], "lower_crystal": {"fills_the_heights_below_A": 4.004, "vectors_A": [[-4.4559, 0.0, 0.0], [0.0, -6.867, 0.0], [2.2279, 2.1685, 0.5111]], "atoms_A": [["Mo", 3.346, 3.544, 6.815]]}, "atoms_between_A": [["Mo", 1.119, 6.437, 4.259], ["Mo", 3.347, 1.742, 4.769], ["Mo", 1.119, 3.909, 5.282], ["Mo", 3.348, 6.078, 5.795], ["Mo", 1.118, 1.376, 6.3], ["Mo", 3.348, 3.539, 6.824], ["Mo", 1.12, 5.713, 7.317], ["Mo", 3.348, 1.009, 7.85], ["Mo", 1.123, 3.179, 8.356], ["Mo", 3.347, 5.35, 8.848], ["Mo", 1.12, 0.656, 9.372], ["Mo", 3.348, 2.819, 9.914], ["Mo", 1.119, 5.01, 10.337], ["Mo", 3.355, 0.289, 10.913], ["Mo", 1.116, 2.445, 11.422], ["Mo", 3.352, 4.662, 11.853], ["Mo", 1.122, 6.801, 12.448], ["Mo", 3.389, 2.084, 13.134], ["Mo", 1.12, 4.28, 13.254], ["O", 2.234, 0.612, 13.989], ["Mo", 3.349, 4.284, 14.722], ["Mo", 1.081, 2.085, 14.847], ["Mo", 3.345, 6.805, 15.533], ["Mo", 1.117, 4.668, 16.122], ["Mo", 3.352, 2.451, 16.558], ["Mo", 1.113, 0.296, 17.064], ["Mo", 3.35, 5.016, 17.641], ["Mo", 1.12, 2.823, 18.065], ["Mo", 3.348, 0.663, 18.607], ["Mo", 1.121, 5.355, 19.128], ["Mo", 3.345, 3.184, 19.624], ["Mo", 1.12, 1.016, 20.124], ["Mo", 3.348, 5.72, 20.665], ["Mo", 1.12, 3.545, 21.151], ["Mo", 3.35, 1.383, 21.677], ["Mo", 1.121, 6.083, 22.185], ["Mo", 3.349, 3.915, 22.697], ["Mo", 1.121, 1.747, 23.204], ["Mo", 3.348, 6.448, 23.724], ["Mo", 1.121, 4.273, 24.227]], "upper_crystal": {"fills_the_heights_above_A": 24.486, "vectors_A": [[4.4559, 0.0, 0.0], [0.0, 6.867, 0.0], [-2.2279, -2.1685, 0.5111]], "atoms_A": [["Mo", 1.12, 3.552, 21.164]]}}, "run_times": ["r²SCAN relaxation between two leads, in our DFT code (67 atoms): 13 s on one H200.", "r²SCAN relaxation of a bicrystal and its third vector, in our DFT code, 2 runs (108 to 109 atoms): 161 to 412 s each on 32 vCPUs (AMD EPYC 9755, Intel Xeon).", "r²SCAN relaxation between two leads, in our DFT code, 2 runs (68 to 135 atoms): 288 to 340 s each on 32 vCPUs (AMD EPYC, Intel Xeon).", "r²SCAN transmission in our DFT code, 3 runs (97 to 195 atoms): 752 to 10,264 s each on 32 vCPUs (AMD EPYC, Intel Xeon).", "PBEsol transmission in our DFT code, 3 runs (97 to 195 atoms): 606 to 3,485 s each on 32 vCPUs (AMD EPYC, AMD EPYC 9755).", "LAK transmission in our DFT code, 3 runs (97 to 195 atoms): 1,908 to 5,927 s each on 32 vCPUs (AMD EPYC, Intel Xeon).", "r²SCAN relaxation of a bicrystal and its third vector, in our DFT code, 2 runs (54 to 55 atoms): 79 to 200 s each on 16 vCPUs (AMD EPYC, Intel Xeon)."]}